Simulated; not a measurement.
{"material": "amorphous SiO₂/largely crystalline HfO₂ with an oxide layer of 75% Pm and 25% Pb", "family": "dipole layers between amorphous silica and largely crystalline hafnia", "design": {"dopant": "Pm", "codopant": "Pb", "share": 25}, "added_cations_1e14_per_cm2": {"Pb": 1.81, "Pm": 5.44}, "method": "Learned potentials made this structure. NEP89 quenched the two films, and PET-MAD relaxed them, and then, with every mass set to 25 u, melted the middle of the stack at 5000 K, held it at 3200 K for 4.5 ps, cooled it to 1400 K in 9 ps and then to 100 K, and relaxed it. r²SCAN in our DFT code at 500 eV (PAW, Γ point, dipole correction) then relaxed it for up to 12 steps, towards 0.12 eV/Å. Atoms tagged 0 stayed where the potentials put them, and those tagged 2 moved as one body. The undoped stacks' and crystalline oxides' values were calculated beforehand in our DFT code, with the same PAW files. A threshold shift is the vacuum step of a blank, which is the same stack with a layer of HfO₂, less this stack's. The learned potential is poor for open 4f shells, so it melted La in place of Pm, and only the DFT relaxation tells the two apart. There Pm is trivalent, with its 4f electrons held in the core, so their levels are left out of the gap.", "check_against_measurements": "This method missed its check: for six elements, differences between mean shifts were 0.32 V off, where 0.25 was allowed and predicting no change gives 0.44. That supports a large change's direction, and not its size. The other quantities are unchecked. No measured shift was compared for Pb. No measured shift was compared for Pm.", "limits": "There is no silicon channel, gate metal or fixed charge, and the layer was put at the interface by hand. The potentials have no explicit long-range electrostatics. PET-MAD's energies favour large dipoles more than r²SCAN's do, so it probably exaggerates differences between layers. The slab's free faces can set its gap. The melt's height is fixed by an assumed volume for each oxide, which the added thickness mostly repeats.", "note": "This is one small glass. Its step scatters from glass to glass by 0.6 to 1.2 V, depending on the layer, so only the mean of many is a prediction. A state's shares are as our DFT code divides it among the atoms, and another division would give other shares.", "caution": "Some of these results are doubtful; see the notes after them.", "zero_of_the_shifts": "The blank only adds HfO₂ to HfO₂, which should shift nothing, yet its vacuum step lies 0.26 ± 0.05 V from that of the stack with no layer, for an unknown cause. So the zero of these shifts is unsure by about that much, and those from the blank were mostly more negative than the measured ones.", "threshold_shift_of_all_cells_V": {"mean": -0.621, "standard_error": 0.069, "cells": 128, "mean_from_the_stack_with_no_layer": -0.356}, "r2SCAN": {"vacuum_step_hafnia_less_silica_eV": -0.728, "slab_gap_eV": 4.045, "highest_filled_state_shares": {"O": 0.95, "Si": 0.01, "Hf": 0.02, "Pb": 0.0, "Pm": 0.01}, "lowest_empty_state_shares": {"O": 0.39, "Si": 0.01, "Hf": 0.1, "Pb": 0.45, "Pm": 0.05}, "threshold_shift_V": -0.611, "largest_force_left_eV_per_angstrom": 0.097, "dopants": {"Pb": {"effective_coordination_number": 3.7, "oxygen_bond_angstrom": 2.369, "share_of_its_oxygens_on_Si": 0.86, "share_of_its_oxygens_on_Hf": 0.0}, "Pm": {"effective_coordination_number": 5.37, "oxygen_bond_angstrom": 2.38, "share_of_its_oxygens_on_Si": 0.52, "share_of_its_oxygens_on_Hf": 0.44}}, "Si_O_Si_bridges": 41, "oxygens_on_one_Si": 14, "O_O_bonds": 0}, "structure_from_the_learned_potentials": {"cell_angstrom": [10.5, 10.5, 30.0], "elements": "O Si O O O O Si O O O Si O O O Si O O Si O Si O Si O O O Si O Si Si O Si Si O O O O Si O O O O O Si O O O O O Si Si Si Si O O O O O O O O Si O O Si Si Si O O Si O Si O Hf O O O Hf Hf Hf O O O Hf Hf O O O Hf Hf O O Hf O O O O Hf O O Hf Hf Hf O O O O O O Hf O Hf O O O O O Hf O Hf Hf O Hf O Hf O O O O O O Hf O Hf O O O O O Hf Hf O O O O O O Pb O O Pm Pm O O Pm O Pm O O O Pm Pm Pb O", "tags": "1010111101100101101110101000101111011100001000010010101001000001011011002222222111221221121211111221122211222111212121212121212122112212121112111111111111111111111", "positions_angstrom": [[8.255, 2.864, 13.597], [9.276, 6.598, 9.029], [1.108, 10.084, 10.258], [2.996, 5.014, 5.312], [7.047, 4.758, 12.26], [7.058, 7.35, 11.892], [10.401, 5.226, 12.858], [9.34, 6.459, 12.978], [1.563, 6.036, 7.043], [10.307, 4.175, 14.121], [10.364, 10.096, 11.346], [9.256, 2.443, 7.596], [2.486, 1.594, 9.036], [6.658, 10.436, 11.132], [8.118, 1.306, 7.485], [9.607, 8.6, 11.51], [2.908, 7.613, 11.796], [5.619, 5.34, 8.583], [3.373, 0.518, 11.398], [2.579, 0.251, 10.024], [9.023, 2.558, 16.018], [3.418, 9.474, 7.566], [5.771, 2.524, 12.948], [8.483, 7.932, 8.51], [4.906, 0.08, 13.874], [4.455, 5.193, 6.015], [5.246, 6.572, 5.652], [1.819, 4.564, 6.379], [7.187, 3.138, 12.459], [4.248, 5.209, 7.672], [5.093, 1.663, 14.205], [1.027, 3.935, 10.482], [1.372, 5.921, 12.966], [8.446, 6.076, 10.315], [0.328, 7.123, 8.975], [6.695, 2.489, 18.022], [8.566, 7.823, 12.5], [2.159, 5.17, 10.537], [0.644, 3.569, 8.883], [4.739, 2.2, 7.729], [10.146, 8.079, 6.601], [4.772, 8.794, 6.99], [8.645, 8.763, 15.356], [6.522, 4.073, 8.064], [7.016, 1.912, 6.451], [3.622, 9.763, 9.168], [6.17, 6.789, 8.11], [7.551, 2.5, 11.053], [5.922, 2.996, 6.973], [5.887, 7.631, 6.737], [7.666, 0.966, 10.467], [8.675, 8.676, 7.085], [0.476, 10.406, 12.813], [8.685, 10.321, 7.134], [9.237, 0.565, 10.702], [0.257, 4.085, 6.276], [2.465, 3.141, 6.9], [8.19, 8.735, 13.76], [2.119, 8.528, 7.419], [7.323, 1.287, 8.9], [10.026, 3.853, 7.729], [3.101, 0.407, 6.833], [5.366, 3.873, 5.713], [7.057, 5.892, 11.11], [0.922, 7.451, 7.482], [8.856, 3.675, 14.884], [1.632, 2.758, 11.406], [9.201, 5.213, 8.13], [2.664, 6.032, 11.876], [5.747, 5.507, 10.196], [3.167, 1.871, 7.581], [7.318, 8.254, 6.247], [9.695, 2.493, 23.159], [8.34, 9.497, 24.619], [3.09, 5.993, 24.629], [8.34, 5.992, 24.62], [9.708, 5.992, 23.152], [7.039, 4.24, 24.258], [9.708, 9.494, 23.15], [2.075, 6.439, 19.972], [1.263, 5.175, 17.296], [6.728, 0.591, 20.116], [1.793, 7.742, 24.259], [7.045, 7.743, 24.25], [9.758, 6.05, 20.96], [8.282, 0.757, 22.669], [5.89, 2.495, 24.687], [7.572, 1.234, 16.772], [0.31, 7.796, 20.377], [3.032, 4.235, 22.678], [6.627, 4.02, 20.347], [1.785, 0.745, 24.266], [6.176, 10.106, 17.362], [8.157, 4.997, 15.405], [4.404, 5.928, 21.003], [7.644, 5.905, 18.955], [5.685, 5.778, 19.254], [0.638, 2.493, 24.688], [5.561, 4.241, 22.874], [5.498, 9.738, 19.164], [2.741, 0.534, 20.483], [4.456, 5.993, 23.156], [0.312, 4.24, 22.876], [5.9, 5.998, 24.679], [5.595, 7.782, 19.721], [8.962, 0.699, 18.392], [3.044, 7.745, 22.675], [5.56, 0.747, 22.874], [4.444, 2.494, 23.165], [9.296, 2.53, 20.932], [8.739, 0.694, 20.347], [4.37, 4.045, 19.095], [5.901, 9.492, 24.68], [3.421, 8.646, 18.564], [5.571, 7.745, 22.862], [9.616, 9.438, 20.905], [7.038, 0.746, 24.258], [4.324, 9.655, 21.042], [4.455, 9.495, 23.158], [5.565, 2.447, 19.558], [3.081, 2.496, 24.647], [3.541, 7.82, 20.51], [8.282, 4.234, 22.67], [8.6, 4.451, 20.305], [0.648, 5.997, 24.683], [1.235, 0.792, 19.29], [3.089, 9.496, 24.63], [4.2, 0.843, 19.062], [0.312, 0.747, 22.875], [3.031, 0.757, 22.68], [3.045, 4.3, 20.573], [1.536, 3.467, 19.76], [1.787, 4.24, 24.265], [8.332, 2.495, 24.638], [9.472, 4.057, 18.545], [0.322, 7.744, 22.866], [7.692, 7.839, 16.247], [8.295, 7.745, 22.665], [2.444, 6.818, 17.706], [0.734, 3.395, 17.98], [1.847, 9.068, 20.755], [0.648, 9.49, 24.682], [0.373, 7.865, 18.409], [2.583, 7.587, 15.928], [8.797, 10.297, 15.835], [1.133, 2.008, 16.596], [3.898, 2.9, 11.295], [4.348, 6.22, 17.794], [4.728, 7.896, 14.076], [1.445, 8.377, 13.976], [4.942, 9.182, 12.015], [3.886, 5.198, 12.545], [3.623, 2.348, 14.21], [1.45, 1.718, 14.241], [10.271, 4.519, 11.393], [4.384, 9.29, 15.857], [3.928, 2.451, 21.07], [2.113, 10.2, 15.24], [6.098, 1.731, 15.446], [9.107, 6.239, 17.122], [0.509, 10.297, 17.344], [4.983, 5.777, 14.455], [10.166, 8.135, 15.474]]}, "structure_after_r2SCAN": {"cell_angstrom": [10.5, 10.5, 30.0], "elements": "O Si O O O O Si O O O Si O O O Si O O Si O Si O Si O O O Si O Si Si O Si Si O O O O Si O O O O O Si O O O O O Si Si Si Si O O O O O O O O Si O O Si Si Si O O Si O Si O Hf O O O Hf Hf Hf O O O Hf Hf O O O Hf Hf O O Hf O O O O Hf O O Hf Hf Hf O O O O O O Hf O Hf O O O O O Hf O Hf Hf O Hf O Hf O O O O O O Hf O Hf O O O O O Hf Hf O O O O O O Pb O O Pm Pm O O Pm O Pm O O O Pm Pm Pb O", "tags": "1010111101100101101110101000101111011100001000010010101001000001011011002222222111221221121211111221122211222111212121212121212122112212121112111111111111111111111", "positions_angstrom": [[8.247, 2.982, 13.57], [9.276, 6.598, 9.029], [1.119, 10.067, 10.156], [2.996, 5.014, 5.312], [7.034, 4.837, 12.214], [6.981, 7.468, 11.744], [10.364, 5.433, 12.703], [9.237, 6.592, 12.852], [1.563, 6.036, 7.043], [10.323, 4.356, 13.931], [10.352, 10.137, 11.188], [9.256, 2.443, 7.596], [2.486, 1.594, 9.036], [6.715, 10.528, 11.168], [8.118, 1.306, 7.485], [9.603, 8.647, 11.357], [2.991, 7.759, 11.698], [5.619, 5.34, 8.583], [3.329, 0.498, 11.422], [2.594, 0.254, 10.018], [9.123, 2.892, 15.949], [3.418, 9.474, 7.566], [5.844, 2.512, 12.681], [8.483, 7.932, 8.51], [4.927, 0.238, 13.834], [4.455, 5.193, 6.015], [5.246, 6.572, 5.652], [1.819, 4.564, 6.379], [7.249, 3.226, 12.36], [4.248, 5.209, 7.672], [5.083, 1.839, 13.988], [1.019, 4.028, 10.449], [1.296, 6.205, 12.775], [8.375, 6.098, 10.264], [0.328, 7.123, 8.975], [6.779, 2.795, 17.688], [8.492, 7.952, 12.335], [2.172, 5.254, 10.468], [0.644, 3.569, 8.883], [4.739, 2.2, 7.729], [10.146, 8.079, 6.601], [4.772, 8.794, 6.99], [8.632, 9.038, 15.07], [6.522, 4.073, 8.064], [7.016, 1.912, 6.451], [3.622, 9.763, 9.168], [6.17, 6.789, 8.11], [7.736, 2.593, 10.988], [5.922, 2.996, 6.973], [5.887, 7.631, 6.737], [7.701, 1.037, 10.453], [8.675, 8.676, 7.085], [0.421, 10.51, 12.652], [8.685, 10.321, 7.134], [9.271, 0.613, 10.531], [0.257, 4.085, 6.276], [2.465, 3.141, 6.9], [8.094, 8.948, 13.514], [2.119, 8.528, 7.419], [7.323, 1.287, 8.9], [10.026, 3.853, 7.729], [3.101, 0.407, 6.833], [5.366, 3.873, 5.713], [6.997, 5.962, 11.068], [0.922, 7.451, 7.482], [8.898, 3.923, 14.739], [1.559, 2.884, 11.455], [9.201, 5.213, 8.13], [2.662, 6.189, 11.775], [5.682, 5.519, 10.188], [3.167, 1.871, 7.581], [7.318, 8.254, 6.247], [9.597, 2.877, 22.634], [8.242, 9.881, 24.095], [2.991, 6.377, 24.105], [8.242, 6.376, 24.096], [9.61, 6.376, 22.628], [6.94, 4.624, 23.734], [9.61, 9.878, 22.626], [1.988, 6.745, 19.479], [1.105, 5.409, 16.79], [6.695, 0.954, 19.708], [1.695, 8.127, 23.734], [6.947, 8.127, 23.726], [9.682, 6.432, 20.466], [8.183, 1.141, 22.144], [5.792, 2.879, 24.162], [7.539, 1.49, 16.419], [0.222, 8.165, 19.898], [2.934, 4.619, 22.153], [6.508, 4.414, 19.872], [1.687, 1.129, 23.742], [6.115, 10.426, 16.921], [8.186, 5.259, 15.193], [4.318, 6.302, 20.467], [7.571, 6.302, 18.53], [5.605, 6.152, 18.756], [0.54, 2.877, 24.164], [5.462, 4.625, 22.35], [5.519, 10.15, 18.761], [2.667, 0.933, 19.954], [4.358, 6.377, 22.632], [0.214, 4.625, 22.351], [5.802, 6.382, 24.154], [5.474, 8.164, 19.179], [8.944, 0.946, 17.957], [2.946, 8.129, 22.15], [5.461, 1.131, 22.35], [4.345, 2.878, 22.641], [9.239, 2.913, 20.436], [8.701, 1.069, 19.893], [4.288, 4.405, 18.568], [5.803, 9.876, 24.156], [3.221, 8.913, 17.976], [5.472, 8.129, 22.338], [9.549, 9.797, 20.415], [6.94, 1.13, 23.733], [4.221, 10.024, 20.505], [4.357, 9.879, 22.634], [5.483, 2.848, 19.077], [2.983, 2.88, 24.122], [3.441, 8.192, 19.948], [8.184, 4.618, 22.146], [8.493, 4.841, 19.842], [0.55, 6.381, 24.158], [1.154, 1.142, 18.76], [2.991, 9.88, 24.106], [4.167, 1.189, 18.563], [0.214, 1.132, 22.351], [2.932, 1.141, 22.155], [2.921, 4.678, 20.027], [1.495, 3.779, 19.148], [1.689, 4.624, 23.741], [8.234, 2.879, 24.113], [9.408, 4.474, 18.137], [0.224, 8.128, 22.341], [7.725, 8.177, 16.054], [8.197, 8.129, 22.14], [2.294, 7.039, 17.223], [0.544, 3.597, 17.423], [1.769, 9.435, 20.211], [0.55, 9.874, 24.157], [0.294, 8.161, 17.919], [2.54, 7.676, 15.419], [8.829, 10.604, 15.452], [1.118, 2.19, 16.074], [3.875, 3.132, 11.345], [4.273, 6.555, 17.256], [4.869, 8.07, 13.957], [1.389, 8.565, 13.668], [4.984, 9.336, 12.018], [3.806, 5.314, 12.507], [3.624, 2.535, 13.776], [1.5, 1.796, 13.844], [10.253, 4.703, 11.255], [4.241, 9.416, 15.644], [3.835, 2.824, 20.547], [2.119, 10.334, 14.948], [6.031, 2.161, 15.219], [9.101, 6.56, 16.812], [0.46, 10.57, 16.865], [4.888, 5.982, 14.495], [10.147, 8.388, 15.127]]}, "notes_on_the_results": {"known_limit": "Where our DFT code holds a lanthanide's 4f shell in the core, it uses pslibrary's PAW files with an added f projector. That projector was set by agreement with VASP, so a repeat in VASP isn't wholly independent. "}, "run_times": ["melt and quench of 2 cells with the learned potential PET-MAD, 64 runs (163 atoms): 2,333 to 4,987 s each on 4 vCPUs (AMD EPYC, Intel Xeon).", "r²SCAN relaxation in our DFT code, 128 runs (163 atoms): 156 to 1,598 s each on 16 vCPUs (AMD EPYC, Intel Xeon).", "HSE06 single point in our DFT code, 4 runs (163 atoms): 1,265 to 1,348 s each on 16 vCPUs (AMD EPYC, Intel Xeon)."]}